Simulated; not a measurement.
{"formula": "ZrRhPdIn", "space_group": "F-43m", "property": "optical response and colour of a metal", "method": {"name": "r²SCAN", "program": "dft", "known_error": "In our tests on 21 metals, its reflectance near 633 nm missed the measured one by 4 percentage points in the median, but by 19 to 28 in copper, TiN and AuAl₂, and in an earlier test by 38 in VN."}, "notes": ["The spectrum is that of independent particles, without local fields or spin–orbit coupling. The free electrons' damping isn't calculated, but taken as 0.1 eV. The transitions between bands are smeared by 0.1 eV, and their lifetimes, which would smooth peaks and dips, are left out.", "A reflectance is a flat surface's at normal incidence, and the colour is that of its mirror reflection in daylight. They and ε are means over polarisations. The film is free-standing and has that mean ε, and the sunlight is AM1.5G. The sphere is far smaller than the wavelength, and a value for a range is a mean over photon energy. The dip is the lowest clear local minimum from 390 to 750 nm, and its place is only rough.", "The lowest plasmon is taken as the first energy at which ε₁ rises through zero with an ε₂ under 2, or under 5 if that zero is sharp. The strongest peak of energy loss can lie far higher. Over 8 eV ε₁ often grazes zero, so the plasmon can be many eV wide, and another zero could have counted. Its energy hasn't been tested against measurement."], "structure": {"cell": {"a": 6.529}, "sites": [["Zr", "4a", 0, 0, 0], ["Rh", "4c", 0.25, 0.25, 0.25], ["Pd", "4d", 0.75, 0.75, 0.75], ["In", "4b", 0.5, 0.5, 0.5]], "relaxed_in": "r²SCAN", "starting_structure": "a calculated one from the Alexandria database"}, "values": {"unscreened_plasma_energy_of_free_electrons_eV": 4.31, "lowest_plasmon_eV": 12.93, "interband_onset_eV": null, "reflectance_percent": {"450 nm": 48, "550 nm": 44, "633 nm": 39, "650 nm": 39}, "permittivity_at_633_nm": {"ε1": 7.5, "ε2": 12}, "dip_in_reflectance": {"wavelength_nm": 740, "reflectance_percent": 34}, "interband_ε2": {"0.5 eV": 57, "0.75 eV": 43, "1 eV": 36, "1.25 eV": 13, "1.5 eV": 8.4, "2 eV": 12, "3 eV": 17, "5 eV": 8.8}, "colour_CIELAB": {"L*": 72, "a*": -1, "b*": -5, "C*": 5}, "sunlight_absorbed_by_an_opaque_piece_percent": 47, "daylight_through_a_10_nm_film_percent": 30, "absorption_of_a_small_sphere_in_water_um2_per_um3": {"400 to 700 nm": 12, "700 to 1350 nm": 9.2}, "mean_interband_ε2_from_800_to_2500_nm": 30}, "ground_state": {"method": "r²SCAN", "program": "dft", "energy_above_hull_meV_per_atom": 40, "magnetic_order": "none"}, "notes_on_the_results": {"notes": ["The mean ε₁ first rises through zero at 1.58 eV, but with an ε₂ of 8.4 that is too damped to count as a plasmon. The lowest zero that is sharp, or has little loss, is the plasmon at 12.93 eV.", "Up to 8 eV, the mean ε₂ of the transitions between bands has local peaks of 20 at 2.8 eV and 17 at 4.4 eV. It is already over 1 at 0.3 eV, the lowest energy that is looked at, so no onset is given. A clear window, in which it stays under 1 just above the plasmon, is looked for only where the plasmon lies under 5 eV.", "Between 0.5 and 5 eV, a small sphere of it in water absorbs with its most prominent peak at 1.52 eV, where its cross-section for each volume is 18 μm² per μm³ and ε is −2.1 + 8.7i. By 5 eV that cross-section has risen further, to 61. The sphere's plasmon needs ε₁ near −3.5 and a small ε₂."]}, "run_times": {"this_property": ["r²SCAN single point with independent-particle optics (4 atoms, 1,024 k-points, 68 bands, k·p interpolation between the k-points): 31 s on 4 vCPUs (AMD EPYC)."]}}